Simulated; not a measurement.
{"formula": "Ba2BiVO6", "space_group": "Cmc2_1", "property": "lattice thermal conductivity", "of": {"temperature_K": 600}, "method": {"name": "the phonons' Boltzmann equation with three-phonon, four-phonon and isotope scattering, and wave-like tunnelling between branches, on forces from r²SCAN", "program": "The DFT code, phono3py 4.13 and FourPhonon 1.3, with our own scripts for the force constants", "known_error": "In our tests near 300 K, some in PBEsol, crystals that were too anharmonic for this method or had imaginary modes came out at 0.3 to 4 times the measured value."}, "notes": ["The crystal is taken as perfectly ordered, and any mixing of its elements on one kind of site, as in a solid solution, would usually lower the conductivity, and greatly if their masses differ widely.", "An element's sites are numbered in the order in which the structure lists them.", "Wavevectors q are in the reciprocal axes of the conventional cell. After ≡ comes the shortest equivalent one.", "The vibrations are calculated without spin–orbit coupling, which can shift them with such heavy atoms.", "The remaining notes are on the crystal's structure and ground state.", "With spin–orbit coupling a gap in r²SCAN is usually too narrow, so it needn't be nearer the real one than the gap without."], "caution": "Some of these results are doubtful; see the notes after them.", "values": {"conductivity_W_per_m_K": null}, "structure": {"cell": {"a": 10.048, "b": 12.805, "c": 5.86}, "sites": [["Ba", "8b", 0.1977, 0.1117, 0], ["Bi", "4a", 0, 0.4232, 0.0227], ["V", "4a", 0, 0.1873, 0.4526], ["O", "4a", 0, 0.062, 0.3463], ["O", "4a", 0, 0.1909, 0.7442], ["O", "8b", 0.1338, 0.4943, 0.7621], ["O", "8b", 0.139, 0.2454, 0.3405]], "relaxed_in": "r²SCAN", "starting_structure": "a calculated one from the Open Quantum Materials Database"}, "ground_state": {"method": "r²SCAN", "program": "dft", "energy_above_hull_meV_per_atom": 44, "magnetic_order": "none"}, "notes_on_the_results": {"notes": ["The conductivity isn't settled, since at 600 K the calculated widths of its phonons are on average 24.1% of their frequencies, counting none as over 100%, and we trust this perturbation theory only up to 8%. Without four-phonon scattering, whose calculated rates are unsure once they are so high, the mean width would be 8.1%. The fitted force constants give no imaginary phonon.", "The solution itself came to 0.69 W/(m K), as a mean over directions. That and the figures below may be far off, and count as no values. In our tests, crystals that were too anharmonic mostly came out at 0.4 to 0.9 times their measured conductivities, but CuI at 4 times. The force constants were fitted to the forces in 70 randomly displaced supercells, with Born charges found by perturbation theory with r²SCAN.", "By direction, the solution came to 0.66 W/(m K) along a, 0.44 along b and 0.96 along c.", "The heat capacity is 2.06 MJ/(m³ K). In displacements as large as classical thermal motion's, the cubic forces are 22% of the harmonic ones. The strongest bonds set that figure, which says little of a loosely held atom. Over all the modes, most of which carry little heat, the phonons' widths are on average 24.1% of their frequencies, and would be 8.1% without four-phonon scattering. Four-phonon collisions make 37% of the scattering of those that carry the heat.", "Half of the heat is carried by phonons below 166 cm⁻¹, and nine tenths below 422, in a spectrum that reaches 864 and whose widest gap runs from 541 to 775. Half is carried by free paths of over 0.73 nm, in modes that hold 2.7% of the heat capacity. Half is carried by phonons that are faster than 1.9 km/s, and half by those that live longer than 0.26 ps. These medians follow whichever modes still carry the heat, so more scattering can raise them. Those figures are of the mean over directions. In the worst one, half of the heat is carried by modes that hold 0.18% of the heat capacity, and the carriers' velocities have a median component that way of 1.3 km/s, and their lifetimes a median of 1.4 ps. In the best, those are 2.3%, 2.3 km/s and 0.22 ps.", "By frequency, in steps of 50 cm⁻¹ from zero, the shares of the heat are 36, 7, 4, 4, 8, 17, 8, 5, 7 and 2%, with 4% above 500. By branch, counted from the lowest at each wavevector, the first 6 carry 7, 19, 9, 2, 1 and 2%, and the other 54 together 60%.", "These are the 8 modes with the largest shares of the heat on this mesh of 270 wavevectors, each with its number of equivalent wavevectors, its frequency, speed and lifetime, and their joint share: branch 2 at q = (0, 1/3, 0), ×2, 15 cm⁻¹, 1.8 km/s, 12 ps, 3.3%; branch 2 at q = (1/5, 0, 0), ×2, 13 cm⁻¹, 2.0 km/s, 12 ps, 3.2%; branch 3 at q = (0, 0, 1/9), ×2, 27 cm⁻¹, 4.0 km/s, 2.6 ps, 2.5%; branch 2 at q = (1/5, 0, 1/9), ×4, 20 cm⁻¹, 2.1 km/s, 4.2 ps, 2.0%; branch 2 at q = (0, 0, 1/9), ×2, 11 cm⁻¹, 1.8 km/s, 9.0 ps, 1.7%; branch 2 at q = (1/5, 1/3, 0), ×4, 21 cm⁻¹, 1.7 km/s, 4.1 ps, 1.7%; branch 34 at q = (2/5, 1/3, 1/9), ×8, 293 cm⁻¹, 7.5 km/s, 0.17 ps, 1.7%; branch 3 at q = (0, 1/3, 0), ×2, 24 cm⁻¹, 2.5 km/s, 2.6 ps, 1.5%. The modes nearest Γ also stand for the longer waves that the mesh misses, so their shares, and those of the lowest frequencies, depend on the mesh. The four-phonon rates are sampled at random, so the lifetime and share of a mode that is scattered mostly that way can be far off.", "It would be 38% higher without four-phonon scattering, the same with one isotope of each element, and the same by relaxation times, which treat every collision as resisting the flow. Tunnelling between modes gives 70% of it, or 0.48 W/(m K), which is left out of the shares of the heat above. Our own correction for the longest sound waves, which phono3py's mesh samples poorly, gives 3% of the conductivity. In grains of 100 nm, whose walls scatter every phonon, it is 0.68 W/(m K), or 99% as much. That includes 0.48 W/(m K) of tunnelling, which was calculated again with the walls' scattering added to the modes' widths. Of the heat in those grains, tunnelling aside, half is carried below 208 cm⁻¹ and nine tenths below 424, and the lowest three branches carry 33%. With tunnelling, the conductivity within such a grain is 0.66 W/(m K) along a, 0.43 along b and 0.95 along c. Tunnelling isn't calculated again for the mean values without four-phonon scattering and with one isotope of each element, but is held at 0.48 W/(m K).", "By the fitted force constants, the lowest optical mode at Γ is 55 cm⁻¹, with 59% of its kinetic energy on Ba and 30% on O (27% on O4); and the lowest mode of the waves that double the cell, at the zone-boundary point q = (1, 0, 0) ≡ (0, 1, 0), is 20 cm⁻¹, with 80% of its kinetic energy on Ba and 12% on O. Under 40 cm⁻¹ the fit can be off by tens of cm⁻¹, and can hide a weak instability. A mode can be low because its atoms are heavy, so these shares needn't show which atom is held most loosely.", "At 600 K its phonons are strongly damped. Heat then also shifts their frequencies, which is left out, and can change the value by a third or more.", "A separate calculation of its harmonic spectrum, by frozen waves, found no imaginary mode at its own wavevectors.", "The remaining notes are on the crystal's structure and ground state.", "Without spin–orbit coupling, a wide gap in r²SCAN of an oxide of Bi is typically within about 10% of the measured edge of absorption."]}, "run_times": {"this_property": ["Drawing of randomly displaced supercells: 2 s on 4 vCPUs (AMD EPYC).", "r²SCAN single point, 72 runs: from 8 s (60 atoms, 4 k-points) to 37 s (100 atoms, 2×2×2 k-mesh) on 16 vCPUs (AMD EPYC), summing to 21 min.", "r²SCAN single point, 2 runs (60 atoms, 3 k-points): 24 to 28 s each on 4 vCPUs (AMD EPYC).", "r²SCAN DFPT permittivity and Born charges with their ground state (20 atoms, 32 k-points, further k-points of its own for the field's response): 33 s on 16 vCPUs (AMD EPYC).", "phono3py and FourPhonon, phonon Boltzmann transport with three-phonon scattering and randomly sampled four-phonon processes, after a fit of force constants to given forces (20 atoms, 270 three-phonon q-points): 5.3 min on 16 vCPUs (AMD EPYC).", "Together these used 7.2 vCPU-hours."]}}